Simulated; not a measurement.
{"formula": "Ti3TaCo2", "space_group": "P4/mmm", "property": "orbital make-up of the electronic states", "method": {"name": "r²SCAN, with Löwdin's projections of the states", "program": "our DFT code", "known_error": "In our tests on 61 crystals, our DFT code and VASP agreed within 0.05 eV on a centre and 1 point on a share nine times in ten, but another choice of orbitals often changes a share by 10 to 60% of itself, and typically moves a centre by 0.1 eV, or by 0.3 for an early metal's d and 0.7 for a metal's p."}, "notes": ["Our DFT code projects the states on free atoms' orbitals, made orthogonal by Löwdin's method, and our own script averages over energy, so counts and shares are approximate.", "A shell's centre is the mean energy of the middle 80% of its filled states, over all its element's atoms, and its marks are the means around their 10% and 90% points. Its count includes its share of the bonds, so a formally empty shell has one too.", "Energies are from the Fermi level, and states are counted down to −12 eV, or −17 for Ti 3d and Ta 5d. A shell may have gaps between its marks, so its centre is a mean and needn't be a level. Weight in a distant band can pull a mark far out, and the centre too.", "Densities of states are of both spins, and are converged to about 5%, except beside narrow peaks and in dips. Those at the Fermi level are averaged over about 0.1 eV, so beside a steep edge they take in its tail.", "The rest of the states lies in shells that aren't named, such as most elements' outer s, or in no orbital, as between the atoms. Most metals' empty p shells aren't projected on, so their neighbours' counts and shares take in part of that weight.", "These states are calculated without spin–orbit coupling, which would split Ta 5d.", "The remaining notes are on the crystal's structure and ground state.", "r²SCAN puts the magnetic metals Cr, Fe and Co too low in energy beside many of their compounds, so one that has been made can seem unstable, most of all where that element is among its competing phases.", "r²SCAN can give a metal moments that are too large, or that the real one lacks, and can choose the wrong order."], "caution": "The crystal's structure or ground state is in some doubt; see the notes after the results.", "structure": {"cell": {"a": 2.984, "c": 9.944}, "sites": [["Ti", "1a", 0, 0, 0], ["Ti", "2g", 0, 0, 0.3023], ["Ta", "1d", 0.5, 0.5, 0.5], ["Co", "2h", 0.5, 0.5, 0.1513]], "relaxed_in": "r²SCAN", "starting_structure": "a calculated one from the Alexandria database"}, "values": {"filled_shells": {"Ti 3d": {"electrons_per_atom": 2.9, "centre_eV": -2.03, "lower_mark_eV": -3.9, "upper_mark_eV": -0.4}, "Ta 5d": {"electrons_per_atom": 4.2, "centre_eV": -1.88, "lower_mark_eV": -3.6, "upper_mark_eV": -0.6}, "Co 3d": {"electrons_per_atom": 7.8, "centre_eV": -2.59, "lower_mark_eV": -3.9, "upper_mark_eV": -1.4}}, "states_at_the_fermi_level_per_eV_per_atom": 0.74, "mean_states_per_eV_per_atom_in_ranges_from_the_fermi_level": {"−1.5 to 0 eV": 0.88, "−0.3 to 0 eV": 0.67, "0 to 0.3 eV": 0.78, "0 to 1.5 eV": 1.3}, "shares_at_the_fermi_level_percent": {"Ti 3d": 59, "Ta 5d": 13, "Co 3d": 9, "the rest": 18}, "states_at_the_fermi_level_per_eV_per_atom_of_its_element": {"Ti 3d": 0.88, "Ta 5d": 0.58, "Co 3d": 0.21}}, "ground_state": {"method": "r²SCAN", "program": "our DFT code", "energy_above_hull_meV_per_atom": 27, "magnetic_order": "ferromagnetic", "kind_of_order_is_decided_in_this_method": false}, "notes_on_the_results": {"notes": ["Within 1.5 eV of the Fermi level the density of states, per eV and atom and averaged over about 0.1 eV, is highest (2.38) at +1.30 eV. Within 1.5 eV of the Fermi level it is lowest (0.64) at −0.25 eV.", "The remaining notes are on the crystal's structure and ground state.", "The magnetic order is undecided, since the lowest states are too close to rank with confidence."]}, "run_times": {"this_property": ["Our DFT code, r²SCAN single point with density of states (6 atoms, 576 k-points, 3,388-point k-mesh for the density of states, spin-polarised): 31 s on 16 vCPUs (AMD EPYC)."]}}